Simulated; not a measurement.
{"formula": "Ba4Nd2Cu2O9", "space_group": "P-4n2", "property": "orbital make-up of the electronic states", "method": {"name": "r²SCAN+U (U = 3 eV on Cu), with Löwdin's projections of the states", "program": "our DFT code", "known_error": "In our tests on eleven compounds of Cr to Ni, VASP's U, which acts on other orbitals than our DFT code's, gave the d states 1 to 9 points more of the valence edge, in one made the lowest empty state another band's, and moved the d states' centre up by up to 0.4 eV and the anion's p down by up to 0.6 in the five where those were compared, while another choice of orbitals often changes a share by 10 to 60% of itself."}, "notes": ["Our DFT code projects the states on free atoms' orbitals, made orthogonal by Löwdin's method, and our own script averages over energy, so counts and shares are approximate.", "A shell's centre is the mean energy of the middle 80% of its filled states, over all its element's atoms, and its marks are the means around their 10% and 90% points. Its count includes its share of the bonds, so a formally empty shell has one too.", "What a shell has below the lowest energy that is counted, as in the 2s bands of N, O and F, is left out, so its count can be short.", "Energies are from the valence-band top, and states are counted down to −12 eV, or −17 for Ba 5p. A shell may have gaps between its marks, so its centre is a mean and needn't be a level. Weight in a distant band can pull a mark far out, and the centre too.", "The U lowers the filled states of the shell that it acts on and raises the empty ones, so these figures depend on its size.", "The shares of the highest filled and the lowest empty state are means over any states that are degenerate with them. Those within 0.3 eV can differ, since a flatter band nearby can outweigh that state.", "The rest of the states lies in shells that aren't named, such as most elements' outer s, or in no orbital, as between the atoms. Most metals' empty p shells aren't projected on, so their neighbours' counts and shares take in part of that weight.", "The empty d shell of Ba is projected on for the shares, and not for the counts.", "The d shells of Ba and Nd are wide enough to take in part of the neighbours' states, so their weight in the filled states can be too high.", "These states are calculated without spin–orbit coupling, which would split Ba 5p.", "The remaining notes are on the crystal's structure and ground state.", "Nd is calculated as trivalent, with its 4f electrons held in the core, so their moment and levels are left out. Its PAW file is pslibrary's, regenerated with an added f projector that was set by agreement with VASP.", "In our tests on ten oxides and oxychlorides of divalent Cu, the gap in r²SCAN with a U missed measured ones by 0.4 eV on average, and was from 1.0 too narrow to 0.4 too wide.", "r²SCAN+U can choose the wrong magnetic order, or give one to a crystal that really has none."], "caution": "The crystal's structure or ground state is in some doubt; see the notes after the results.", "values": {"filled_shells": {"Ba 5p": {"electrons_per_atom": 5.9, "centre_eV": -11.08, "lower_mark_eV": -11.6, "upper_mark_eV": -10.1}, "Nd 5d": {"electrons_per_atom": 1.3, "centre_eV": -2.47, "lower_mark_eV": -5.1, "upper_mark_eV": -1.1}, "Cu 3d": {"electrons_per_atom": 9.3, "centre_eV": -3.6, "lower_mark_eV": -5.1, "upper_mark_eV": -1.3}, "O 2p": {"electrons_per_atom": 5.2, "centre_eV": -1.73, "lower_mark_eV": -4.2, "upper_mark_eV": -0.5}}, "shares_within_0.3_eV_of_the_valence_band_top_percent": {"O 2p": 73, "Cu 3d": 17, "Ba 5d": 3, "Nd 5d": 1, "the rest": 6}, "shares_within_0.3_eV_of_the_conduction_band_bottom_percent": {"Cu 3d": 54, "O 2p": 36, "Ba 5d": 3, "Nd 5d": 1, "the rest": 6}, "shares_of_the_highest_filled_state_percent": {"O 2p": 71, "Cu 3d": 21, "Ba 5d": 2, "Nd 5d": 1, "the rest": 4}, "shares_of_the_lowest_empty_state_percent": {"Cu 3d": 58, "O 2p": 33, "Ba 5d": 3, "Nd 5d": 1, "the rest": 5}}, "structure": {"cell": {"a": 11.981, "c": 3.87}, "sites": [["Ba", "8i", 0.1118, 0.1707, 0.7568], ["Nd", "4f", 0.3884, 0.1116, 0.25], ["Cu", "4f", 0.103, 0.397, 0.25], ["O", "2a", 0, 0, 0], ["O", "4f", 0.2526, 0.2474, 0.25], ["O", "4g", 0.4076, 0.9076, 0.25], ["O", "8i", 0.0243, 0.7115, 0.2506]], "relaxed_in": "r²SCAN+U (U = 3 eV on Cu)", "starting_structure": "a measured one from the Crystallography Open Database"}, "ground_state": {"method": "r²SCAN+U", "program": "our DFT code", "energy_above_hull_meV_per_atom": 0, "magnetic_order_without_4f_moments": "antiferromagnetic"}, "notes_on_the_results": {"notes": ["The highest energy at which Ba 5p holds most of the states is −10.28 eV, and the next band begins 4.05 eV above that.", "The remaining notes are on the crystal's structure and ground state.", "The electrons with a U may settle in several states, and this is the lowest that a search found in this cell."]}, "run_times": {"this_property": ["Our DFT code, r²SCAN+U single point with density of states, 2 runs (68 atoms, 36 k-points, 175-point k-mesh for the density of states, spin-polarised): 17 to 19 min each on 16 vCPUs (AMD EPYC).", "Of these, the runs added for the analysis of the shells (methods run: r²SCAN+U) used 4.5 vCPU-hours.", "Of these, the runs added for the analysis of the band edges (methods run: r²SCAN+U) used 5.0 vCPU-hours.", "A calculation may also rest on runs that weren't added for it."]}}